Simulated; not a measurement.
{"formula": "ZrZnSb2", "space_group": "P4/mmm", "property": "band gap", "method": {"name": "HSE06, without phonons or spin–orbit coupling, but for the values that name the coupling", "program": "dft", "known_error": "In our tests HSE06 closed several narrow gaps, of up to 0.3 eV, and an optical one of 0.75 eV. A zero can also be false where the real crystal has a lower symmetry."}, "structure": {"cell": {"a": 3.804, "c": 6.048}, "sites": [["Zr", "1a", 0, 0, 0], ["Zn", "1b", 0, 0, 0.5], ["Sb", "2h", 0.5, 0.5, 0.2487]], "relaxed_in": "r²SCAN", "starting_structure": "a calculated one from the Alexandria database"}, "values": {"band_gap_eV": 0.0, "band_gap_with_spin_orbit_eV": 0.0}, "ground_state": {"method": "r²SCAN", "program": "dft", "energy_above_hull_meV_per_atom": 150, "band_gap_eV": 0.0, "band_gap_with_spin_orbit_eV": 0.0, "magnetic_order": "none"}, "notes_on_the_results": {"notes": ["When HSE06 is made self-consistent with spin–orbit coupling, there is still no gap."]}, "run_times": {"this_property": ["HSE06 single point with band energies (4 atoms, 245 k-points, bands at 8 k-points): 17 s on 16 vCPUs (Intel Xeon).", "r²SCAN+SOC single point with band energies (4 atoms, 294 k-points, with a search for the band edges over many further k-points): 6 s on 16 vCPUs (Intel Xeon).", "HSE06+SOC single point with band energies (4 atoms, 245 k-points, bands at 3 k-points): 66 s on 16 vCPUs (Intel Xeon).", "Together these used 24 vCPU-minutes."]}}